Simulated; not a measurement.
{"material": "amorphous Hf₇₁Zr₁₉Si₁₀ oxynitride with 32% N", "family": "amorphous high-κ oxides", "design": {"base": "Hf", "second": "Si", "second_percent": 10, "third": "Zr", "third_percent": 19, "fourth": null, "fourth_percent": 0, "nitrogen": 32}, "nominal_atomic_percent": {"Hf": 26.06, "N": 20.25, "O": 43.04, "Si": 3.67, "Zr": 6.97}, "method": "One cell of this glass, which learned potentials quenched from the melt and DFT then relaxed. One cell's values scatter about the glass's. Springs kept the hot anions from pairing. So fast a quench leaves more disorder than a real glass has, and the composition may really crystallise or unmix. VASP then calculated the cells in r²SCAN+rVV10 at one k-point, without spin. A cell counts as relaxed if no force is over 0.15 eV/Å. A learned potential proposes how the ions follow a strain or a field, and directions in which it slides are pinned. That can leave one cell's modulus a fifth too high. The moduli are Voigt's averages, an upper bound. Neighbours are counted within 1.32 times the cation's usual distance to its three nearest anions, and their means are over the cations. The mean bond length averages each kind of bond's median. The formation energy is from the elements' crystals and molecules, whose runs had their own cutoff and k-meshes, with no correction. The electrons' responses are plain r²SCAN's. The spectrum is of independent electrons on a finer mesh, with the empty bands raised by HSE06's shift. Tauc's line is fitted where α is 30,000 to 200,000 per cm, and no gap is given where it ends well below the cells' lowest transitions. The index is at 633 nm, from ε∞ in a finite field, with that spectrum's dispersion.", "check_against_measurements": {"summary": "Against measurements on dense films and bulk glasses of oxides and oxynitrides, this method's mean error, and its root-mean-square error in a change, were: density 1% low and 5% (45 cases); Young's modulus 18% low and 21% (29 cases); index 1% high and 3% (34 cases); dielectric constant κ 3% low and 37% (76 cases); Tauc gap 13% low and 23% (31 cases, and 1 with no value). Over amorphous materials of all sorts, they were 1% high and 2% for 50 bond lengths, and 1% high and 13% for 53 coordination numbers. No formation energy or thermal conductivity was compared.", "properties": {"density": {"bar": "met", "least_change_taken_as_resolved": "12%"}, "Young's modulus": {"bar": "missed, with an error in a change of 21% (23% among films), against a bar of 11% and 64% for predicting no change", "least_change_taken_as_resolved": "26%"}, "refractive index": {"bar": "missed, with an error in a change of 4.1% among films, against a bar of 3.5% and 19% for predicting no change", "least_change_taken_as_resolved": "7%"}, "dielectric constant κ": {"bar": "missed, with an error in a change of 37% (45% among films), against a bar of 15% and 90% for predicting no change", "least_change_taken_as_resolved": "57%"}, "Tauc gap": {"bar": "missed, with an error in a change of 23%, against a bar of 9% and 39% for predicting no change", "least_change_taken_as_resolved": "26%"}, "mean bond length": {"bar": "missed, with an error in a change of 2.7% among films, against a bar of 2% and 22% for predicting no change", "least_change_taken_as_resolved": "4%"}, "mean coordination number": {"bar": "missed, with an error in a change of 13% (15% among films), against a bar of 10% and 69% for predicting no change", "least_change_taken_as_resolved": "17%"}}}, "atoms_in_the_cell": {"Hf": 25, "N": 20, "O": 42, "Si": 4, "Zr": 7}, "density_g_per_cm3": 8.161, "youngs_modulus_gpa": 137.377, "mean_coordination": 5.889, "mean_bond_length_angstrom": 2.1, "formation_energy_ev_per_atom": -2.913, "bulk_modulus_gpa": 137.37, "shear_modulus_gpa": 51.517, "failures": [], "structure_from_the_learned_potential": {"cubic_cell_side_angstrom": 10.774, "positions_angstrom": {"Hf": [[3.253, 7.536, 1.809], [2.885, 10.486, 10.42], [0.013, 1.279, 0.019], [0.34, 9.095, 1.474], [0.754, 5.776, 0.598], [7.168, 10.661, 5.699], [8.785, 6.619, 10.348], [7.002, 5.661, 4.32], [5.597, 7.708, 9.917], [6.415, 2.258, 8.153], [4.147, 8.235, 5.038], [0.28, 5.769, 3.681], [6.712, 7.495, 7.01], [9.061, 8.477, 4.326], [4.513, 5.069, 6.921], [3.046, 0.142, 2.764], [0.948, 4.386, 8.423], [5.928, 4.399, 0.865], [5.502, 2.844, 4.177], [6.965, 8.553, 1.799], [8.868, 4.19, 6.195], [5.938, 1.315, 0.551], [7.913, 10.072, 9.352], [9.648, 1.483, 7.752], [0.066, 1.091, 4.636]], "N": [[8.947, 1.088, 9.78], [3.019, 0.696, 8.423], [10.34, 5.125, 9.784], [0.567, 2.295, 8.837], [3.974, 9.028, 9.444], [9.024, 10.553, 4.503], [8.3, 3.133, 7.947], [7.841, 4.992, 0.459], [3.947, 2.079, 3.099], [10.43, 5.17, 7.033], [6.336, 4.326, 2.937], [4.923, 6.862, 7.961], [5.227, 7.748, 1.209], [2.434, 9.354, 1.439], [2.592, 6.797, 10.544], [9.066, 4.856, 4.128], [7.556, 8.396, 10.656], [10.558, 7.752, 10.726], [8.081, 6.779, 8.477], [0.818, 10.121, 10.153]], "O": [[8.247, 8.711, 6.201], [5.597, 0.991, 6.703], [6.866, 10.528, 1.675], [7.971, 0.375, 7.439], [5.42, 6.516, 5.465], [6.796, 1.273, 4.24], [10.004, 3.005, 0.758], [7.255, 7.616, 3.669], [6.385, 9.076, 8.374], [4.608, 2.858, 0.599], [9.73, 2.385, 5.891], [3.207, 8.851, 6.723], [0.823, 7.873, 8.19], [4.312, 0.262, 0.973], [1.513, 4.869, 4.963], [5.037, 5.523, 10.122], [1.928, 1.456, 0.975], [3.884, 3.818, 5.279], [6.579, 4.045, 5.676], [2.063, 2.977, 6.896], [5.022, 3.599, 8.016], [1.185, 10.566, 3.554], [10.017, 0.118, 1.502], [3.297, 7.085, 3.744], [2.32, 4.246, 10.325], [9.177, 8.66, 2.349], [6.664, 2.967, 10.094], [9.901, 5.66, 1.856], [3.866, 5.124, 1.468], [6.055, 0.568, 9.423], [5.763, 9.203, 5.938], [1.366, 4.525, 2.209], [0.688, 0.692, 6.731], [2.649, 5.489, 7.733], [8.07, 6.216, 6.03], [4.211, 9.755, 3.815], [9.568, 9.215, 8.545], [9.686, 2.187, 3.27], [10.536, 7.349, 5.002], [1.637, 2.334, 4.404], [7.422, 2.287, 1.679], [1.051, 7.211, 2.299]], "Si": [[2.257, 3.499, 5.306], [1.735, 1.535, 7.742], [3.482, 5.377, 10.636], [0.12, 8.783, 9.405]], "Zr": [[4.529, 10.215, 7.717], [8.429, 0.712, 2.703], [2.839, 3.145, 1.739], [8.723, 3.484, 9.997], [2.912, 7.505, 8.384], [9.747, 7.064, 7.173], [8.795, 3.922, 2.304]]}}, "structure_relaxed_by_dft": {"cubic_cell_side_angstrom": 10.785, "positions_angstrom": {"Hf": [[3.253, 7.577, 1.835], [2.885, 10.493, 10.443], [10.755, 1.264, 0.039], [0.344, 9.14, 1.551], [0.782, 5.802, 0.57], [7.172, 10.663, 5.731], [8.807, 6.668, 10.376], [7.011, 5.7, 4.327], [5.574, 7.722, 9.958], [6.436, 2.254, 8.202], [4.155, 8.277, 5.05], [0.3, 5.758, 3.659], [6.741, 7.503, 7.038], [9.056, 8.455, 4.362], [4.544, 5.066, 6.897], [2.949, 0.217, 2.798], [0.992, 4.364, 8.409], [5.963, 4.37, 0.862], [5.531, 2.869, 4.145], [6.987, 8.583, 1.82], [8.885, 4.196, 6.185], [5.887, 1.332, 0.574], [7.901, 10.089, 9.391], [9.649, 1.479, 7.753], [0.023, 1.038, 4.642]], "N": [[8.95, 1.104, 9.766], [3.008, 0.675, 8.428], [10.378, 5.132, 9.78], [0.568, 2.277, 8.849], [3.973, 9.048, 9.442], [9.011, 10.556, 4.497], [8.309, 3.14, 7.929], [7.862, 5.018, 0.454], [4.019, 2.144, 3.002], [10.46, 5.153, 7.038], [6.363, 4.379, 2.931], [4.938, 6.849, 7.989], [5.229, 7.811, 1.245], [2.441, 9.396, 1.481], [2.654, 6.841, 10.553], [9.076, 4.896, 4.108], [7.547, 8.385, 10.677], [10.577, 7.758, 10.769], [8.156, 6.784, 8.466], [0.821, 10.136, 10.213]], "O": [[8.235, 8.767, 6.219], [5.619, 0.992, 6.737], [6.883, 10.555, 1.634], [7.97, 0.377, 7.468], [5.443, 6.545, 5.497], [6.798, 1.27, 4.258], [9.974, 3.003, 0.753], [7.211, 7.678, 3.707], [6.397, 9.064, 8.406], [4.574, 2.891, 0.454], [9.755, 2.395, 5.874], [3.196, 8.843, 6.731], [0.835, 7.89, 8.239], [4.269, 0.287, 1.014], [1.441, 4.654, 4.877], [5.103, 5.562, 10.167], [1.889, 1.471, 1.011], [3.894, 3.759, 5.285], [6.585, 4.097, 5.659], [2.049, 2.928, 6.886], [5.072, 3.626, 8.023], [1.013, 10.481, 3.445], [9.927, 0.1, 1.482], [3.323, 7.09, 3.77], [2.342, 4.306, 10.29], [9.195, 8.593, 2.383], [6.72, 2.957, 10.126], [9.947, 5.647, 1.846], [3.898, 5.132, 1.463], [6.038, 0.557, 9.467], [5.75, 9.225, 5.972], [1.389, 4.539, 2.168], [0.65, 0.659, 6.739], [2.659, 5.488, 7.665], [8.129, 6.275, 6.004], [4.088, 9.875, 3.921], [9.577, 9.251, 8.606], [9.716, 2.185, 3.272], [10.568, 7.343, 5.001], [1.795, 2.06, 4.433], [7.349, 2.333, 1.717], [1.082, 7.217, 2.295]], "Si": [[2.288, 3.359, 5.278], [1.71, 1.499, 7.757], [3.53, 5.412, 10.644], [0.122, 8.8, 9.456]], "Zr": [[4.537, 10.225, 7.727], [8.384, 0.76, 2.722], [2.863, 3.176, 1.665], [8.76, 3.549, 9.974], [2.926, 7.5, 8.371], [9.808, 7.059, 7.186], [8.805, 3.946, 2.3]]}}, "run_times": ["melt and quench on the learned potential PET-MAD-S 1.6 (with VASP's single points, to correct its pressure), 6 runs (98 to 101 atoms): 6,538 to 8,985 s each on 4 vCPUs (AMD EPYC).", "r²SCAN+rVV10 relaxation in VASP, 6 runs (98 to 101 atoms): 463 to 1,899 s each on 16 vCPUs (AMD EPYC, Intel Xeon).", "r²SCAN response to a field in VASP, 4 runs (98 to 101 atoms): 1,101 to 2,861 s each on 16 vCPUs (AMD EPYC, Intel Xeon).", "r²SCAN+rVV10 force constants in VASP, 4 runs (98 to 101 atoms): 629 to 1,073 s each on 16 vCPUs (AMD EPYC, Intel Xeon).", "r²SCAN+rVV10 elastic constants in VASP, 6 runs (98 to 101 atoms): 884 to 1,282 s each on 16 vCPUs (AMD EPYC, Intel Xeon).", "HSE06 levels in VASP, 4 runs (98 to 101 atoms): 287 to 358 s each on 16 vCPUs (AMD EPYC, Intel Xeon).", "r²SCAN optical spectrum in VASP, 4 runs (98 to 101 atoms): 326 to 849 s each on 16 vCPUs (AMD EPYC)."]}